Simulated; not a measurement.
{"formula": "C6H15ClN4O2", "space_group": "P1", "property": "band gap", "method": {"name": "HSE06, without phonons or spin–orbit coupling, but for the values that name the coupling", "program": "dft", "known_error": "In our tests on crystals of molecules or rare-gas atoms, HSE06's gap was 2 to 4.6 eV narrower than our G₀W₀'s and 3.8 narrower than one measured band gap, though 0.3 above one edge of absorption."}, "notes": ["HSE06's band edges were sought on its k-mesh, at points where the ground state's bands lie at or near their edges, and where its own levels pointed to a narrower gap. So a place that symmetry doesn't fix is usually taken from those bands, and is only rough.", "Coordinates of k are in the reciprocal axes of the conventional cell."], "structure": {"cell": {"a": 5.024, "b": 9.348, "c": 10.146, "alpha": 87.23, "beta": 77.85, "gamma": 89.04}, "sites": [["C", "1a", 0, 0, 0], ["C", "1a", 0.0036, 0.0824, 0.2324], ["C", "1a", 0.1193, 0.4995, 0.7937], ["C", "1a", 0.1464, 0.4992, 0.6419], ["C", "1a", 0.3532, 0.61, 0.5718], ["C", "1a", 0.404, 0.6164, 0.4182], ["C", "1a", 0.5186, 0.4743, 0.3613], ["C", "1a", 0.6815, 0.9787, 0.4391], ["C", "1a", 0.8162, 0.3894, 0.9926], ["C", "1a", 0.8251, 0.1141, 0.3693], ["C", "1a", 0.8535, -0.0016, 0.1468], ["C", "1a", 0.902, 0.8904, 0.7996], ["H", "1a", 0.009, 0.1094, 0.9554], ["H", "1a", 0.0126, 0.574, 0.3816], ["H", "1a", 0.0726, 0.185, 0.1806], ["H", "1a", 0.0799, 0.2705, 0.4118], ["H", "1a", 0.0834, 0.6086, 0.8284], ["H", "1a", 0.099, 0.5222, 0.0422], ["H", "1a", 0.0633, 0.7483, 0.41], ["H", "1a", 0.1654, 0.1041, 0.4572], ["H", "1a", 0.1557, 0.9362, 0.6179], ["H", "1a", 0.1838, 0.0223, 0.2486], ["H", "1a", 0.2084, 0.9589, 0.9909], ["H", "1a", 0.2106, 0.3919, 0.6087], ["H", "1a", 0.2122, 0.6762, 0.2632], ["H", "1a", 0.2287, 0.028, 0.7491], ["H", "1a", 0.3088, 0.4595, 0.8199], ["H", "1a", 0.292, 0.7166, 0.6071], ["H", "1a", 0.4958, 0.2692, 0.9783], ["H", "1a", 0.5496, 0.5863, 0.5986], ["H", "1a", 0.5524, 0.7005, 0.3802], ["H", "1a", 0.5023, 0.3221, 0.1405], ["H", "1a", 0.5816, 0.7606, 0.8161], ["H", "1a", 0.6485, 0.0422, 0.1524], ["H", "1a", 0.6731, 0.1958, 0.3585], ["H", "1a", 0.6932, 0.8496, 0.9876], ["H", "1a", 0.7391, 0.8156, 0.6509], ["H", "1a", 0.7907, 0.3531, 0.8021], ["H", "1a", 0.8306, 0.8868, 0.1857], ["H", "1a", 0.8887, 0.4334, 0.1766], ["H", "1a", 0.8878, 0.188, 0.5506], ["H", "1a", 0.947, 0.5217, 0.6177], ["O", "1a", 0.3661, 0.3936, 0.3157], ["O", "1a", 0.4313, 0.9685, 0.4444], ["O", "1a", 0.7641, 0.449, 0.3653], ["O", "1a", 0.8298, 0.8844, 0.4815], ["N", "1a", 0.0022, 0.1733, 0.4542], ["N", "1a", 0.1129, 0.9535, 0.718], ["N", "1a", 0.155, 0.6565, 0.3675], ["N", "1a", 0.603, 0.3041, 0.0443], ["N", "1a", 0.7486, 0.7984, 0.7502], ["N", "1a", 0.8462, 0.9108, 0.9307], ["N", "1a", 0.8924, 0.4099, 0.8597], ["N", "1a", 0.9562, 0.4451, 0.0747], ["Cl", "1a", 0.3837, 0.6934, 0.0573], ["Cl", "1a", 0.5511, 0.1999, 0.7243]], "relaxed_in": "r²SCAN+rVV10", "starting_structure": "a measured one from the Crystallography Open Database"}, "values": {"band_gap_eV": 6.54, "gap_type": "indirect", "valence_top_at": "near k = (0.34, 0.49, 0.57)", "conduction_bottom_at": "near k = (0.19, 0.18, −0.29)", "least_direct_gap_eV": 6.59, "least_direct_gap_at": "near k = (0.3, 0.21, −0.29)", "band_gap_with_spin_orbit_eV": 6.53}, "ground_state": {"method": "r²SCAN+rVV10", "program": "dft", "energy_above_hull_meV_per_atom": 85, "band_gap_eV": 5.42, "magnetic_order": "none"}, "notes_on_the_results": {"notes": ["The gap with spin–orbit coupling is HSE06's, less the 0.01 eV that the coupling takes from the gap in r²SCAN on this structure."]}, "run_times": {"this_property": ["HSE06 single point with band energies (56 atoms, 12 k-points, bands at 7 k-points): 37 s on 16 vCPUs (AMD EPYC).", "r²SCAN single point, 2 runs (56 atoms): 10 s (24 k-points) and 23 s (84 k-points) on 16 vCPUs (AMD EPYC).", "r²SCAN single point with band energies, 3 runs (56 atoms, 24 k-points): from 15 s (bands at 15 k-points) to 50 s (bands at 114 k-points) on 16 vCPUs (AMD EPYC), summing to 92 s.", "r²SCAN+SOC single point with band energies (56 atoms, 24 k-points, with a search for the band edges over many further k-points): 1.8 min on 16 vCPUs (AMD EPYC).", "Together these used 71 vCPU-minutes.", "Of these, the runs added for a study of the band edges with spin–orbit coupling (methods run: r²SCAN, r²SCAN+SOC) used 61 vCPU-minutes.", "A calculation may also rest on runs that weren't added for it."]}}